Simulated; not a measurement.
{"formula": "LuO(NO3)", "space_group": "Aem2", "property": "band gap under pressure", "method": {"name": "r²SCAN+rVV10, from cells of slightly less and more volume with the shape and atoms relaxed, at 0 K", "program": "dft", "known_error": "In our tests of r²SCAN on nine mostly stiff crystals without moments, the gap's dE/d ln V was on average 1.0 eV from the measured one and its dE/dP 7 meV per GPa, though a soft crystal's error per GPa can be many times that."}, "notes": ["Its molecules, chains or layers are only weakly bound to one another, so the modulus, and any slope per GPa, is rough.", "The remaining notes are on the crystal's structure and ground state.", "The gap in r²SCAN+rVV10 is typically 20 to 30% too narrow, by our tests."], "caution": "Some of these results are doubtful; see the notes after them.", "structure": {"cell": {"a": 9.567, "b": 5.317, "c": 5.457}, "sites": [["Lu", "4c", 0.1154, 0.25, 0], ["N", "4c", 0.3419, 0.25, 0.3651], ["O", "4a", 0, 0, 0.241], ["O", "4c", 0.4473, 0.25, 0.48], ["O", "8d", 0.2792, 0.0476, 0.2948]], "relaxed_in": "r²SCAN+rVV10", "starting_structure": "a calculated one, made by putting other elements into a structure from the Materials Project or the Crystallography Open Database and relaxing it with the learned potential PET-OMat"}, "values": {"gap_slope_with_pressure_meV_per_GPa": null, "gap_slope_with_log_volume_eV": null, "least_direct_gap_slope_with_log_volume_eV": 0.78, "hydrostatic_bulk_modulus_GPa": 34.5}, "ground_state": {"method": "r²SCAN+rVV10", "program": "dft", "energy_above_hull_meV_per_atom": 36, "band_gap_eV": 3.14, "magnetic_order": "none"}, "notes_on_the_results": {"notes": ["With 2% less and more volume (steps of 0.02 in ln V), and the shape and atoms relaxed, the pressure changes by +0.83 and −0.55 GPa, which is a bulk modulus of 34.5 GPa. Each 1% of volume changes a by 0.88%, b by 0.03% and c by 0.09%.", "The r²SCAN+rVV10 gap changes by −4 meV when squeezed and by +13 meV when stretched. Those make no single slope. The squeezed side alone gives a dE/d ln V of 0.21 eV and the stretched side 0.64, and neither counts as a result.", "The least direct gap changes by −14 meV when squeezed and by +17 meV when stretched, so its dE/d ln V is 0.78 eV and its dE/dP is −22.5 meV per GPa.", "A slope of under 1 eV in the volume is within the method's error, so even its sign is unsure.", "The remaining notes are on the crystal's structure and ground state.", "The crystal's relaxation moved far from the starting structure.", "The crystal lies 36 meV per atom above another structure of this formula, one built by analogy with a form of YNO₄, in space group Pcca."]}, "run_times": {"this_property": ["r²SCAN+rVV10 relaxation in a fixed cell, 8 runs (12 atoms, 300 k-points): from 15 s (1 step) to 51 s (7 steps) on 16 vCPUs (Intel Xeon), summing to 3.6 min.", "r²SCAN+rVV10 single point with band energies, 3 runs (12 atoms, 72 k-points, bands at 35 k-points): 19 to 20 s each on 4 vCPUs (Intel Xeon), summing to 58 s.", "Together these used 62 vCPU-minutes."]}}